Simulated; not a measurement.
{"formula": "DyCr4Al8", "space_group": "I4/mmm", "property": "surface energy and work function", "of": {"face": "(1 0 1)", "terminations": ["DyCr2Al2, with Al at 1.23 Å beneath it as cut", "Al, with Al at 0.33 Å and Cr2Al2 at 1.01 Å beneath it as cut"]}, "method": {"name": "r²SCAN on a slab", "program": "our DFT code", "known_error": "In our r²SCAN tests on four faces of Fe and Ni, work functions were 0.25 to 1.0 eV too low, and Fe's mean surface energy matched measurement; other magnets' are untested."}, "notes": ["The slab was started in the crystal's magnetic order, and no other was tried at the face.", "The surface stress is rough: in our test on one face of a metal, it went from 0.8 to 1.9 N/m with the mesh and the thickness.", "The moments are sizes, for each element's outermost atoms, however deep those lie. Each is within a sphere whose radius is about 0.4 of its atom's shortest bond, so a change in that bond at the face changes the value by that alone.", "The cut breaks 21.4 Al–Al (2.82 to 3.23 Å), 17.1 Cr–Al (2.61 to 2.75 Å), 10.7 Dy–Al (3.14 to 3.29 Å), 4.3 Cr–Cr (2.59 Å) and 4.3 Dy–Cr (3.44 Å) bonds per nm², for the two new faces together.", "The slab's two sides differ, so its energy and stress are their means, and any pair of numbers is in the order of the terminations.", "The slab is bare and stoichiometric. A learned potential (PET-OMat) chose its cut and starting positions, from which r²SCAN relaxed it, with its middle held. A reconstruction may have been missed, and no other thickness was tried.", "The remaining notes are on the crystal's structure and ground state.", "Dy is calculated as trivalent, with its 4f electrons held in the core, so their moment and levels are left out. Its PAW file is pslibrary's, regenerated with an added f projector that was set by agreement with VASP.", "r²SCAN can give a metal moments that are too large, or that the real one lacks, and can choose the wrong order."], "values": {"mean_surface_energy_J_per_m2": 1.64, "work_function_eV": [3.9, 4.38], "mean_tensile_surface_stress_averaged_over_directions_N_per_m": 0.3, "outer_atoms_move_out_from_slab_middle_A": [{"Dy": -0.14, "Al": -0.08, "Cr": 0.05}, {"Al": -0.16}], "moment_within_spheres_of_topmost_atoms_μB": [{"Cr": 3.56}, {"Cr": 3.12}], "their_moment_within_spheres_in_the_crystal_μB": [{"Cr": 2.89}, {"Cr": 2.89}]}, "structure": {"cell": {"a": 9.006, "c": 5.187}, "sites": [["Dy", "2a", 0, 0, 0], ["Cr", "8f", 0.25, 0.25, 0.25], ["Al", "8i", 0.3485, 0, 0], ["Al", "8j", 0.2747, 0.5, 0]], "relaxed_in": "r²SCAN", "starting_structure": "a calculated one from the Materials Project", "slab": {"atoms": 78, "thickness_A": 13.5, "surface_cell": {"a": 9.01, "b": 10.39, "gamma": 90.0}}}, "ground_state": {"method": "r²SCAN", "program": "our DFT code", "energy_above_hull_meV_per_atom": 0, "magnetic_order_without_4f_moments": "antiferromagnetic"}, "notes_on_the_results": {"notes": ["Another cut of this face gives 1.64 J/m², as the mean of its two sides."]}, "run_times": {"this_property": ["The learned potential PET-OMat, first guess at the structure, which DFT may not use (26 atoms): 7 s on 4 vCPUs (AMD EPYC).", "The learned potential PET-OMat, screening and relaxations of candidate slabs, 4 runs: from 43 s (at most 96 atoms, 1 face) to 2.6 min (at most 200 atoms, 6 faces) on 16 vCPUs, summing to 5.7 min.", "Our DFT code, r²SCAN relaxation in a fixed cell, 5 runs (spin-polarised, cell with vacuum): from 2.0 min (52 atoms, 21 k-points, 7 steps) to 4.8 min (78 atoms, 16 k-points, 6 steps) on 16 vCPUs (Intel Xeon), summing to 18 min.", "Our DFT code, r²SCAN single point, 8 runs (spin-polarised): from 2.2 min (52 atoms, 55 k-points, cell with vacuum) to 9.4 min (78 atoms, 36 k-points, cell with vacuum) on 16 vCPUs, summing to 39 min.", "Together these used 17 vCPU-hours.", "These runs were for 5 cuts of its faces together."]}}